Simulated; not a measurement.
{"material": "amorphous B₀.₇Y₀.₃O₁.₅ on 4H-SiC", "family": "amorphous insulators on GaN and silicon carbide", "design": {"channel": "4H-SiC", "host": "B", "guest": "Y", "share": 0.3, "nitrogen": 0}, "what": "band alignment of amorphous B₀.₇Y₀.₃O₁.₅ on 4H-SiC(0001)", "method": "The line-up is the mean of 10 stacks in r²SCAN, and the insulator's edges are the median of 6 vibrating cells in dielectric-dependent PBE0. All were quenched with the learned potential PET-MAD. The channel's edges are HSE06's, with spin–orbit coupling. The code is our DFT code, but for the channel's lattice and spin–orbit shift and the permittivity, which are VASP's. The interfaces are abrupt, with no interlayer. A stack has a gap if r²SCAN gives it over 0.3 eV at its one k-point. The others are averaged in, and the barriers are unsound if they are the majority. The optical permittivity is from r²SCAN in VASP.", "check_against_measurements": {"summary": "Barriers for holes were compared with 18 photoemission values from three groups, mostly of simple oxides on GaN. A change of insulator within one group's values was 0.63 eV off, against 1.03 eV for predicting no change, but among the metal oxides alone it was hardly better than predicting no change. Barriers for electrons failed the same check (1.6 eV off, no better than no change), and oxynitrides, the interface's own dipole and the other properties are unchecked.", "properties": {"barrier for holes": {"bar": "missed, with an error in a change of 0.63 eV, where 0.5 was allowed and predicting no change gives 1.03", "least_change_taken_as_resolved": "0.65 eV"}}, "failed": {"barrier for electrons": "an error in a change of 1.63 eV, against a bar of 0.50 and 1.60 for predicting no change"}}, "known_limit": "Against 12 measured cases on GaN and SiC, ten of this method's conduction edges were within about 0.8 eV, as often high as low. MgO's was about 3 eV too low, and that of an oxide of Al and Ti 1.5 eV too high. So a change in the barrier for electrons between insulators was no better than predicting none.", "caveats": ["By our own rule, a cell is partly crystallised if its cations' strongest Bragg peak is over half a perfect crystal's. Glassy ones have 0.15 to 0.4 of it, and some lie between.", "The hybrid's gaps of these glasses can miss those of real films by about 2 eV either way. Silica's is 9.9 eV against a measured 8.9 (Afanas'ev and Stesmans, 2000), and MgO's barriers on GaN are 2.3 eV for holes and 0.1 for electrons, against a measured 1.2 and 2.8 (Supardan and colleagues, 2019)."], "percent_of_stacks_with_a_gap": 100.0, "channel_gap_ev": 3.137, "values": {"electron_barrier_ev": 1.937, "hole_barrier_ev": 3.028, "insulator_gap_ev": 8.101, "density_g_cm3": 3.009, "optical_permittivity": 2.673}, "standard_errors_of_sampling": {"electron_barrier_ev": 0.265, "hole_barrier_ev": 0.253, "insulator_gap_ev": 0.128, "density_g_cm3": 0.054, "optical_permittivity": 0.032}, "partly_crystallised_but_counted_with_the_rest": {"stacks": "0 of 10", "cells_of_the_glass": "0 of 6"}, "definitions": "The barrier for holes is the channel's valence edge less the insulator's, and that for electrons is the insulator's conduction edge less the channel's. By our own rule, the glass's valence edge passes over one filled level for every 20 anions, which in oxides usually puts it 0.2 to 0.7 eV under the highest, and with nitrogen can put it further. Its conduction edge passes over up to as many empty levels that are spread over fewer than ten atoms.", "run_times": ["r²SCAN and HSE06 on the channel's crystal in our DFT code (8 atoms): 8 s on 16 vCPUs (Intel Xeon).", "melt, quench and vibrations of the glass with PET-MAD, 6 runs (125 atoms): 1,434 to 1,742 s each on 4 vCPUs (Intel Xeon).", "r²SCAN relaxation of the glass in our DFT code, 6 runs (125 atoms): 213 to 490 s each on 16 vCPUs (AMD EPYC, Intel Xeon).", "levels of the glass in our DFT code, once with HSE06 and twice with dielectric-dependent PBE0, 6 runs (125 atoms): 249 to 910 s each on 16 vCPUs (AMD EPYC, Intel Xeon).", "melt and quench of the insulator on the channel with PET-MAD, 10 runs (290 atoms): 879 to 3,133 s each on 16 vCPUs (AMD EPYC, Intel Xeon).", "r²SCAN relaxation of the stack in our DFT code, 10 runs (386 atoms): 173 to 389 s each on 16 vCPUs (AMD EPYC, Intel Xeon)."]}